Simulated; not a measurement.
{"formula": "Bi2RhS4Cl", "space_group": "C2/m", "property": "effective masses", "method": {"name": "r²SCAN+rVV10 without spin–orbit coupling or phonons, as the bare bands' conductivity masses, averaged over each edge's carriers at 300 K", "program": "The DFT code and BoltzTraP2 26.3.1", "known_error": "We have no test on the edges of a gap that may lie between d levels, whose masses depend strongly on the functional."}, "notes": ["A carrier's mass is the harmonic mean over directions.", "The distance to the next band is the least at one k-point, among the states within 0.1 eV of the edge.", "Spin–orbit coupling on its heavy atoms can change the masses markedly.", "Coordinates of k are in the reciprocal axes of the conventional cell."], "caution": "Some of these results are doubtful; see the notes after them.", "values": {"electron_mass_mₑ": 0.37, "electron_masses_by_direction_mₑ": {"at 13° from [101]": 0.26, "along b": 0.46, "at 3° from [10−1]": 0.48}, "electron_mass_within_layers_mₑ": 0.34, "electron_density_of_states_mass_mₑ": 0.36, "effective_density_of_conduction_states_at_300_K_per_cm3": 5.5e+18, "conduction_bottom_at": "Γ", "distance_to_the_next_conduction_band_eV": 0.62, "hole_mass_mₑ": 0.84, "hole_masses_by_direction_mₑ": {"at 11° from c": 2.0, "across that direction": 0.65}, "hole_mass_within_layers_mₑ": 0.66, "hole_density_of_states_mass_mₑ": 0.89, "effective_density_of_valence_states_at_300_K_per_cm3": 2.1e+19, "valence_top_at": "zone-boundary point k = (1, 0, −0.5)", "distance_to_the_next_valence_band_eV": 0.65}, "structure": {"cell": {"a": 11.583, "b": 3.766, "c": 8.978, "beta": 115.24}, "sites": [["Bi", "4i", 0.1945, 0, 0.7407], ["Rh", "2a", 0, 0, 0], ["S", "4i", 0.1542, 0, 0.2841], ["S", "4i", 0.3871, 0, 0.0436], ["Cl", "2d", 0, 0.5, 0.5]], "relaxed_in": "r²SCAN+rVV10", "starting_structure": "a calculated one, made by putting other elements into a structure from the Materials Project or the Crystallography Open Database and relaxing it with the learned potential PET-OMat"}, "ground_state": {"method": "r²SCAN+rVV10", "program": "dft", "energy_above_hull_meV_per_atom": 36, "magnetic_order": "none"}, "notes_on_the_results": {"notes": ["The gap of these bands, 0.65 eV, is well under HSE06's with spin–orbit coupling, 1.25, but HSE06 can overstate the gaps of such compounds, so either may be the nearer.", "The remaining notes are on the crystal's structure and ground state.", "In our tests on compounds of Rh, Ir, Pd, Pt or Au with oxygen or a halogen, so narrow a gap in r²SCAN+rVV10 was typically 45 to 65% narrower than HSE06's, which may itself be too wide."]}, "run_times": {"this_property": ["r²SCAN+rVV10 single point with band energies, 5 runs (8 atoms, 135 k-points): from 6 s (bands at 85 k-points) to 13 s (bands at 263 k-points) on 16 vCPUs, summing to 46 s.", "BoltzTraP2, band interpolation and Boltzmann transport (8 atoms, 3 bands, 599 irreducible k-points): 5 s on 4 vCPUs (Intel Xeon).", "Together these used 13 vCPU-minutes."]}}